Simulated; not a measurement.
{"formula": "LaSb3O9", "space_group": "Cmcm", "property": "point defect", "of": {"defect": "interstitial H"}, "method": {"name": "HSE06 supercell at one k-point, with the atoms held where r²SCAN left them after a search in PBEsol, and corrected for its size", "program": "VASP 6.6.1, with our DFT code for the band gap and the permittivities, and pydefect 0.10.1 for the correction", "known_error": "This sort of defect wasn't checked systematically, but donors' levels deeper than 0.1 eV were 0.3 eV from measured ones on average, and anion vacancies' 0.5 eV."}, "notes": ["Charges from +1 to −1 were calculated, in a supercell of 104 atoms whose images lie 11.0 Å apart. There, at one mean-value k-point, away from Γ, VASP relaxed eleven defect structures with PBEsol, and then, with r²SCAN, the best at each charge that the defect held. A relaxation stops, often at its first step in the second functional, once it is predicted to gain under 4 meV more in the first or 8 meV in the second, and that gain is counted. One that runs out of steps may have up to 50 meV left. The size correction (after Kumagai and Oba) uses a static permittivity of 12.7 to 19.9 by axis.", "Only its likeliest places were calculated, so a lower one may have been missed. Only the nearest neighbours are listed, so longer bonds may be left out.", "The remaining notes are on the crystal's structure and ground state.", "The gap in r²SCAN is typically 20 to 30% too narrow, by our tests."], "caution": "Some of these results are doubtful; see the notes after them.", "values": {"host_band_gap_eV": 3.51, "stable_charges": [1, 0], "further_charges_may_be_stable": true, "transition_levels": [{"charges": "+1/0", "above_valence_band_eV": null, "below_conduction_band_eV": null}]}, "structure": {"cell": {"a": 6.556, "b": 8.894, "c": 11.816}, "sites": [["La", "4c", 0, 0.2552, 0.25], ["Sb", "4a", 0, 0, 0], ["Sb", "8f", 0, 0.3783, 0.5917], ["O", "4c", 0, 0.5607, 0.25], ["O", "8f", 0, 0.1638, 0.6151], ["O", "8f", 0, 0.3961, 0.074], ["O", "16h", 0.196, 0.112, 0.0984]], "relaxed_in": "r²SCAN", "starting_structure": "a measured one from the Crystallography Open Database"}, "ground_state": {"method": "r²SCAN", "program": "our DFT code", "energy_above_hull_meV_per_atom": 0, "magnetic_order": "none"}, "notes_on_the_results": {"notes": ["VASP then ran HSE06 on two of the defect's structures and on the perfect cell, with the atoms held. Those are the states that were stable in r²SCAN or might become so, and the hybrid hasn't tested any other charge. The valence-band top is the perfect cell's highest level, moved by r²SCAN's step from its k-point to the true top, and the gap of 3.5 eV is HSE06's by our DFT code. These values leave out spin–orbit coupling, which hardly changes the ground state's gap.", "As the Fermi level rises through the gap, the defect's charge goes from +1 to 0. (+1/0) isn't settled: at a charge of 0, the study in r²SCAN, with self-interaction taken out, traps its electron, and the hybrid binds it less than that study does, and by under 0.6 eV if at all, on a structure from that study. It isn't known whether the defect can turn negative.", "Counting from the valence-band top, the study from r²SCAN's energies, in the same gap, has (+1/0) at 3.20 eV. That study's energy at a charge of 0 isn't plain r²SCAN's, whose self-interaction tends to spread a carrier. The trapped electron's energy is taken from its orbital, as calculated in the same structure without that carrier. Not all of that study's levels are settled.", "At a charge of +1, it has 1 O at 0.98 Å.", "With self-interaction taken out, the study in r²SCAN traps an electron 0.32 eV from the conduction-band bottom, at a charge of 0. Methods can differ by half an eV or more on such a carrier, even on one structure.", "These further numbers aren't settled. A state at a charge of 0 isn't counted, since a carrier is bound less than in r²SCAN with its self-interaction taken out. If it is counted, then by HSE06's own states, at +1 and 0, (+1/0) lies 0.16 eV inside the conduction band.", "No starting structure put a second electron into the first one's distortion, so a state with two may lie lower than any here, which would deepen its level or add one.", "HSE06 often makes so wide a gap too narrow, by a few tenths of an eV or, in the widest, by over 2 eV, so levels may lie further from one edge or both than is given, and one just inside the true gap may be missed.", "The remaining notes are on the crystal's structure and ground state.", "The crystal's relaxation began in space group P2_1/m with 26 atoms in the primitive cell, and ended within 0.03 Å of the higher symmetry of space group Cmcm."]}, "run_times": {"this_property": ["Our DFT code, r²SCAN single point (26 atoms, 24 k-points): 29 s on 4 vCPUs (Intel Xeon).", "Our DFT code, r²SCAN single point (26 atoms, 120 k-points): 14 s on 16 vCPUs (AMD EPYC).", "Our DFT code, HSE06 single point (26 atoms, 24 k-points): 1.8 min on 16 vCPUs (AMD EPYC).", "Our DFT code, r²SCAN single point with band energies (26 atoms, 72 k-points, bands at 4 k-points): 9 s on 16 vCPUs (AMD EPYC).", "Our DFT code, r²SCAN DFPT Γ-point phonons, permittivity and Born charges with their ground state (26 atoms, 48 k-points, further k-points of its own for the field's response): 2.1 min on 16 vCPUs (AMD EPYC).", "pydefect, finite-size charge corrections, 17 runs: 2 to 6 s each on 4 vCPUs, summing to 41 s.", "Its runs, timed or not, include those on the perfect crystal, and the semilocal search for the defect's structures."]}}